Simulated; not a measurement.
{"formula": "GdB6", "space_group": "Pm-3m", "property": "surface energy and work function", "of": {"face": "(1 0 0)", "terminations": ["Gd, with B at 0.82 Å beneath it as cut", "B, with 4 B at 1.23 Å beneath it as cut"]}, "method": {"name": "r²SCAN on a slab", "program": "dft", "known_error": "In our r²SCAN tests on four faces of Fe and Ni, work functions were 0.25 to 1.0 eV too low, and Fe's mean surface energy matched measurement; other magnets' are untested."}, "notes": ["The slab was started in the crystal's magnetic order, and no other was tried at the face.", "The surface stress is rough: in our test on one face of a metal, it went from 0.8 to 1.9 N/m with the mesh and the thickness.", "The moments are sizes, for each element's outermost atoms, however deep those lie. Each is within a sphere whose radius is about 0.4 of its atom's shortest bond, so a change in that bond at the face changes the value by that alone.", "The cut breaks 71.4 Gd–B (3.01 Å) and 5.9 B–B (1.63 Å) bonds per nm², for the two new faces together.", "The slab's two sides differ, so its energy and stress are their means, and any pair of numbers is in the order of the terminations.", "The slab is bare and stoichiometric. A learned potential (PET-OMat, with Tb for Gd) chose its cut and starting positions, from which r²SCAN relaxed it, with its middle held. A reconstruction may have been missed, and no other thickness was tried.", "The remaining notes are on the crystal's structure and ground state.", "r²SCAN can choose the wrong magnetic order in a metal."], "structure": {"cell": {"a": 4.1}, "sites": [["Gd", "1a", 0, 0, 0], ["B", "6f", 0.1991, 0.5, 0.5]], "relaxed_in": "r²SCAN", "starting_structure": "a measured one from the Crystallography Open Database", "slab": {"atoms": 42, "thickness_A": 12.3, "surface_cell": {"a": 5.8, "b": 5.8, "gamma": 90.0}}}, "values": {"mean_surface_energy_J_per_m2": 2.55, "work_function_eV": [2.48, 3.91], "mean_tensile_surface_stress_averaged_over_directions_N_per_m": -1.3, "outer_atoms_move_out_from_slab_middle_A": [{"Gd": -0.43}, {"B": -0.22}], "moment_within_spheres_of_topmost_atoms_μB": [{"Gd": 7.01}, {"Gd": 6.98}], "their_moment_within_spheres_in_the_crystal_μB": [{"Gd": 6.97}, {"Gd": 6.97}]}, "measured": ["Measured on GdB6 (Pm-3m): work function 2.9 eV.", "Measured on GdB6 (Pm-3m): work function 2.55 eV.", "Measured on GdB6 (Pm-3m): work function 2.78 eV (thermionic)."], "ground_state": {"method": "r²SCAN", "program": "dft", "energy_above_hull_meV_per_atom": 0, "magnetic_order": "antiferromagnetic"}, "notes_on_the_results": {"notes": ["Another cut of this face gives 2.35 J/m²."]}, "run_times": {"this_property": ["The learned potential PET-OMat, first guess at the structure, which DFT may not use (14 atoms): 11 s on 4 vCPUs (AMD EPYC).", "The learned potential PET-OMat, screening and relaxations of candidate slabs, 4 runs: from 2.4 min (at most 96 atoms, 1 face) to 3.2 min (at most 200 atoms, 1 face) on 16 vCPUs (AMD EPYC), summing to 11 min.", "r²SCAN relaxation in a fixed cell, 4 runs (spin-polarised, cell with vacuum, 6 steps): from 41 s (42 atoms, 49 k-points) to 81 s (70 atoms, 28 k-points) on 16 vCPUs (AMD EPYC), summing to 4.1 min.", "r²SCAN single point, 8 runs (spin-polarised): from 7 s (14 atoms, 1,600 k-points) to 1.8 min (84 atoms, 49 k-points, cell with vacuum) on 16 vCPUs, summing to 5.7 min.", "Together these used 5.6 vCPU-hours.", "These runs were for 4 cuts of its faces together."]}}